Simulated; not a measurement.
{"formula": "SrB2S4", "space_group": "Cccm", "property": "Bader charges", "method": {"name": "r²SCAN, with Bader's analysis of the density", "program": "our DFT code", "known_error": "In our tests on over 100 crystals, our DFT code's and VASP's mean charges of an element differed by 0.01 e in the median, and by about 0.3 e at most, in perchlorates, where our DFT code's match a calculation with all the electrons."}, "notes": ["A Bader charge is not an oxidation state: in a salt it's usually smaller, and in an alloy it also counts how the atoms share the space.", "Our own script averages the atoms' charges, and gives any maximum of the density on a bond between two like atoms of a non-metal or metalloid to those atoms.", "The remaining notes are on the crystal's structure and ground state.", "The gap in r²SCAN is typically 20 to 30% too narrow, by our tests."], "values": {"mean_charges_e": {"Sr": 1.58, "B": 1.64, "S": -1.21}, "mean_basin_volumes_Å3": {"Sr": 19.3, "B": 3.8, "S": 27.4}}, "structure": {"cell": {"a": 5.201, "b": 10.26, "c": 10.288}, "sites": [["Sr", "4a", 0, 0, 0.25], ["B", "8l", 0.0002, 0.2534, 0], ["S", "8k", 0.25, 0.25, 0.1395], ["S", "8l", 0.2457, 0.8897, 0]], "relaxed_in": "r²SCAN", "starting_structure": "a calculated one from the Alexandria database"}, "ground_state": {"method": "r²SCAN", "program": "our DFT code", "energy_above_hull_meV_per_atom": 0, "magnetic_order": "none"}, "run_times": {"this_property": ["Our DFT code, r²SCAN single point with Bader charges (14 atoms, 144 k-points): 31 s on 4 vCPUs (AMD EPYC)."]}}